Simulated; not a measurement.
{"formula": "RuSb2", "space_group": "Pnnm", "property": "self-trapping of a carrier as a small polaron", "of": {"carrier": "electron"}, "method": {"name": "r²SCAN supercell at one k-point, searched from several distortions in PBEsol, with the carrier's self-interaction avoided by taking its energy from an orbital of the distorted, neutral cell and its forces from a run with a twentieth of it", "program": "VASP 6.6.1, with our DFT code for the permittivities", "known_error": "In 34 cases in oxides and halides, of which only three were free holes, it agreed with measurement on whether a carrier traps itself."}, "notes": ["A starting distortion around a single atom was calculated for Ru, and for no other element.", "The values leave out spin–orbit coupling."], "caution": "The crystal's structure or ground state is in some doubt; see the notes after the results.", "values": {"trapping_energy_eV": 0.0}, "structure": {"cell": {"a": 5.979, "b": 6.714, "c": 3.214}, "sites": [["Ru", "2a", 0, 0, 0], ["Sb", "4g", 0.1825, 0.3588, 0]], "relaxed_in": "r²SCAN", "starting_structure": "a measured one from the Crystallography Open Database"}, "ground_state": {"method": "r²SCAN", "program": "our DFT code", "energy_above_hull_meV_per_atom": 0, "magnetic_order": "none"}, "notes_on_the_results": {"notes": ["The supercell has 48 atoms, and its images lie 11.1 Å apart. In that cell, at one mean-value k-point, away from Γ, VASP relaxed two starting distortions with PBEsol, in which none bound the electron, and then the likeliest of them with r²SCAN. In r²SCAN, at that k-point, the undistorted cell's lowest empty orbital is 75% on Ru and 25% on Sb, counting only what lies within spheres about the atoms, which would miss much of it if it is s-like.", "No self-trapped electron was found. From the likeliest starting structure it spread too far to count as localised in both functionals, even when the forces that it exerts on the atoms were artificially increased. So the trapping energy is given as 0. A large polaron, wider than the cell, isn't ruled out.", "The remaining notes are on the crystal's structure and ground state.", "In r²SCAN, a gap as narrow as this crystal's is often half the real one, or less."]}, "run_times": {"this_property": ["Our DFT code, r²SCAN single point (6 atoms, 72 k-points): 6 s on 4 vCPUs (AMD EPYC).", "Our DFT code, r²SCAN DFPT Γ-point phonons, permittivity and Born charges with their ground state (6 atoms, 300 k-points, further k-points of its own for the field's response): 67 s on 16 vCPUs (AMD EPYC)."]}}